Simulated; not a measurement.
{"formula": "FeBe2", "space_group": "P6_3/mmc", "property": "phonon spectrum", "method": {"name": "harmonic phonons by finite displacements in r²SCAN", "program": "The DFT code for the forces and phonopy 4.13 for the interpolation, with our own scripts for the force constants and sums", "known_error": "In our tests on crystals that r²SCAN makes magnetic metals, the highest optical frequency at Γ, without any longitudinal shift, was typically 4% from the measured one and at worst 19% (12 crystals), but it gave a stable ferromagnet (hcp Co) a large imaginary mode in two programs."}, "notes": ["The force constants are from frozen waves at 8 distinct wavevectors, on a superlattice that is at least 13 Å across.", "The electrons are smeared by 0.15 eV, which weakens any anomaly that comes from the Fermi surface.", "The sums over the modes are given whether or not the crystal survives to each temperature, and leave out anharmonicity, thermal expansion, the electrons' part and the spins' part.", "The k-points can move a metal's low modes far: in our tests a denser mesh raised one by half in one metal, and made a large imaginary one real in another.", "An instability that the Fermi surface causes between the calculated wavevectors could be missed, as could a weak one to a uniform strain.", "The Debye temperature is that of a Debye spectrum with the same mean frequency, and can lie far from the usual one, which rests on the sound waves.", "The dispersion's lines are in the reciprocal axes of the conventional cell, and run from Γ up to the wave that doubles the primitive cell. A point with * is interpolated, which is least sure for the lowest branches, and can make a real mode imaginary.", "The remaining notes are on the crystal's structure and ground state.", "r²SCAN can give a metal moments that are too large, or that the real one lacks, and can choose the wrong order."], "structure": {"cell": {"a": 4.191, "c": 6.798}, "sites": [["Fe", "4f", "1/3", "2/3", 0.0616], ["Be", "2a", 0, 0, 0], ["Be", "6h", 0.8296, 0.6592, 0.25]], "relaxed_in": "r²SCAN", "starting_structure": "a measured one from the Crystallography Open Database"}, "values": {"has_imaginary_modes": false, "highest_frequency_cm-1": 891, "optical_frequencies_at_gamma_cm-1": [188, 188, 239, 239, 249, 249, 257, 260, 267, 366, 366, 370, 377, 384, 384, 386, 408, 408, 506, 506, 506, 523, 523, 626, 626, 656, 704, 704, 721, 721, 768, 868, 891], "frequencies_at_zone_boundary_cm-1": {"A": [128, 128, 128, 128, 190, 190, 243, 243, 243, 243, 280, 280, 376, 376, 376, 376, 378, 378, 430, 430, 438, 438, 438, 438, 592, 592, 592, 592, 713, 713, 713, 713, 716, 716, 885, 885], "M": [193, 201, 213, 220, 224, 240, 240, 249, 250, 255, 259, 271, 345, 374, 374, 377, 382, 461, 464, 478, 485, 499, 508, 509, 523, 538, 615, 615, 622, 629, 650, 677, 745, 763, 803, 834], "L": [202, 202, 216, 216, 233, 233, 237, 237, 260, 260, 269, 269, 371, 371, 408, 408, 423, 423, 425, 425, 486, 486, 503, 503, 581, 581, 584, 584, 647, 647, 658, 658, 750, 750, 822, 822]}, "dispersion_cm-1": {"(ζ, 0, 0)": {"ζ = 0": [0, 0, 0, 188, 188, 239, 239, 249, 249, 257, 260, 267, 366, 366, 370, 377, 384, 384, 386, 408, 408, 506, 506, 506, 523, 523, 626, 626, 656, 704, 704, 721, 721, 768, 868, 891], "ζ = 1/4*": [123, 126, 174, 203, 211, 239, 249, 250, 251, 254, 261, 272, 363, 369, 370, 375, 386, 408, 411, 436, 443, 505, 508, 508, 522, 529, 622, 629, 638, 671, 689, 703, 719, 764, 842, 861], "ζ = 1/2": [193, 201, 213, 220, 224, 240, 240, 249, 250, 255, 259, 271, 345, 374, 374, 377, 382, 461, 464, 478, 485, 499, 508, 509, 523, 538, 615, 615, 622, 629, 650, 677, 745, 763, 803, 834]}, "(ζ, ζ, 0)": {"ζ = 0": [0, 0, 0, 188, 188, 239, 239, 249, 249, 257, 260, 267, 366, 366, 370, 377, 384, 384, 386, 408, 408, 506, 506, 506, 523, 523, 626, 626, 656, 704, 704, 721, 721, 768, 868, 891], "ζ = 1/3": [212, 214, 214, 223, 223, 247, 248, 253, 253, 254, 258, 258, 340, 376, 376, 430, 431, 431, 452, 452, 452, 508, 526, 526, 532, 532, 607, 615, 615, 628, 628, 710, 766, 784, 792, 792], "ζ = 1/2": [193, 201, 213, 220, 224, 240, 240, 249, 250, 255, 259, 271, 345, 374, 374, 377, 382, 461, 464, 478, 485, 499, 508, 509, 523, 538, 615, 615, 622, 629, 650, 677, 745, 763, 803, 834]}, "(0, 0, ζ)": {"ζ = 0": [0, 0, 0, 188, 188, 239, 239, 249, 249, 257, 260, 267, 366, 366, 370, 377, 384, 384, 386, 408, 408, 506, 506, 506, 523, 523, 626, 626, 656, 704, 704, 721, 721, 768, 868, 891], "ζ = 1/4*": [68, 68, 106, 171, 171, 238, 240, 240, 247, 247, 269, 277, 370, 370, 372, 382, 382, 384, 391, 415, 415, 473, 473, 479, 557, 557, 616, 616, 677, 707, 707, 719, 719, 752, 874, 890], "ζ = 1/2": [128, 128, 128, 128, 190, 190, 243, 243, 243, 243, 280, 280, 376, 376, 376, 376, 378, 378, 430, 430, 438, 438, 438, 438, 592, 592, 592, 592, 713, 713, 713, 713, 716, 716, 885, 885]}}, "density_of_states": {"bin_width_cm-1": 50, "percent_of_modes": [0, 0, 1, 5, 16, 10, 0, 12, 9, 8, 6, 4, 8, 6, 4, 3, 4, 1]}, "mean_frequency_cm-1": 445, "mean_frequency_by_element_cm-1": {"Fe": 236, "Be": 549}, "debye_temperature_of_the_mean_frequency_K": 854, "widest_gap_cm-1": 60, "branch_groups": [{"branches": 12, "range_cm-1": [0, 280], "kinetic_energy_percent": {"Fe": 96}}, {"branches": 22, "range_cm-1": [340, 784], "kinetic_energy_percent": {"Be": 98}}, {"branches": 2, "range_cm-1": [792, 891], "kinetic_energy_percent": {"Be": 100}}], "zero_point_energy_meV_per_atom": 82.8, "vibrational_free_energy_meV_per_atom": {"50 K": 83, "100 K": 82, "200 K": 78, "298 K": 67, "600 K": 2, "1000 K": -138}, "vibrational_entropy_J_per_K_mol_atoms": {"50 K": 0.2, "100 K": 1.7, "200 K": 7.4, "298 K": 13.3, "600 K": 27.3, "1000 K": 39.2}, "isochoric_heat_capacity_J_per_K_mol_atoms": {"50 K": 0.7, "100 K": 4.5, "200 K": 12.3, "298 K": 17.1, "600 K": 22.4, "1000 K": 24.0}, "isochoric_specific_heat_at_298_K_J_per_g_K": 0.694, "mean_on_site_force_constant_N_per_m": {"Fe": 193, "Be": 173}, "rms_displacement_along_one_axis_at_298_K_Å": {"Fe": 0.055, "Be": 0.071}, "rms_displacement_along_one_axis_at_0_K_Å": {"Fe": 0.037, "Be": 0.061}, "rms_displacement_by_axis_at_298_K_Å": {"Fe": {"c": 0.054, "perpendicular to c": 0.056}, "Be": {"c": 0.071, "perpendicular to c": 0.071}}}, "ground_state": {"method": "r²SCAN", "program": "dft", "energy_above_hull_meV_per_atom": 0, "magnetic_order": "ferromagnetic"}, "notes_on_the_results": {"notes": ["The zone's boundary is listed only where a wave doubles the cell. The softest mode there has 82% of its kinetic energy on Fe and 18% on Be, and moves the atoms mostly perpendicular to c. Fe moves furthest.", "The forces are those of its calculated ferromagnetic order at 0 K."]}, "run_times": {"this_property": ["r²SCAN single point, 40 runs (spin-polarised): from 18 s (12 atoms, 1,152 k-points) to 14 min (72 atoms, 192 k-points) on 16 vCPUs, summing to 3.6 h.", "phonopy, phonon spectrum and thermal properties from given force constants (12 atoms): 3 s on 4 vCPUs (AMD EPYC).", "phonopy, phonon density of states from given force constants (12 atoms): 2 s on 4 vCPUs (AMD EPYC).", "phonopy, phonon dispersion from given force constants (12 atoms): 2 s on 4 vCPUs (AMD EPYC).", "Together these used 57 vCPU-hours."]}}